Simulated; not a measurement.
{"series": "Permittivity and gap: perovskite SrTiO₃ with 1 M for Ti in 4 formula units, as a (110) film at −2% biaxial strain", "what_changes": "M", "about": "These values are gathered from the members' own records, and the series may have further members that aren't given here. A pair of members is compared in the methods that have both. The methods disagree on it if two put it in opposite orders, each by more than any stated margin, and it's otherwise too close to tell if one is within that margin. Signs are counted likewise. A percentage is null where the mean size is within the margin. Agreement between methods doesn't show that they're right.", "quantities": [{"quantity": "1000 over the static permittivity normal to the film", "methods_and_checks": ["DFT in VASP at 0 K, in small ordered cells, from structures that the learned potential PET-MAD proposed. Each functional has its own relaxations. A ferroelectric cell's permittivity is that of one frozen domain. So a dopant or strain that makes it more polar can lower it here, and yet raise it at room temperature, by bringing the Curie point nearer. No such permittivity has a check against measurements. Of the checks against measurements that bear on such cells, r²SCAN+rVV10 passed 2 and missed 4, as the members' records say. It missed the check of changes with doping and alloying. A doped cell is one arrangement in one shape of cell, either of which can decide the sign of a change. Undoped SrTiO₃ is slightly ferroelectric here in r²SCAN+rVV10 and PBEsol, but not in the LDA, so a change that undoes this can raise its permittivity. The real crystal isn't polar even when cold, because of its ions' quantum motion, which is left out here."], "members": [{"member": "Hf", "note": "By formal charges, its ions' shifts give a polarisation in µC/cm² of 8.2 in r²SCAN+rVV10, 9.3 in PBEsol and 6 in the LDA. Its own record lists a doubt.", "r²SCAN+rVV10": 14.9, "PBEsol": 15.5, "LDA": 9.1}, {"member": "Zr", "note": "By formal charges, its ions' shifts give a polarisation in µC/cm² of 9.4 in r²SCAN+rVV10, 10.4 in PBEsol and 7.2 in the LDA. Its own record lists a doubt.", "r²SCAN+rVV10": 15.4, "PBEsol": 15.1, "LDA": 10.8}], "agreement": {"margin": 0.4, "all methods": {"on_each_member's_sign": {"agree": 2, "disagree": 0}, "on_each_pair's_order": {"agree": 0, "disagree": 0, "too_close_to_tell": 1}}, "PBEsol against r²SCAN+rVV10": {"on_each_member's_sign": {"agree": 2, "disagree": 0}, "on_each_pair's_order": {"agree": 0, "disagree": 0, "too_close_to_tell": 1}, "mean_difference": 0.15, "mean_absolute_difference_as_percent_of_the_mean_size": 3.0, "mean_absolute_difference_in_changes_between_members_as_percent_of_their_mean_size": 180.0}, "LDA against r²SCAN+rVV10": {"on_each_member's_sign": {"agree": 2, "disagree": 0}, "on_each_pair's_order": {"agree": 1, "disagree": 0}, "mean_difference": -5.2, "mean_absolute_difference_as_percent_of_the_mean_size": 34.3, "mean_absolute_difference_in_changes_between_members_as_percent_of_their_mean_size": 240.0}}}, {"quantity": "1000 over the mean static permittivity", "methods_and_checks": ["DFT in VASP at 0 K, in small ordered cells, from structures that the learned potential PET-MAD proposed. Each functional has its own relaxations. A ferroelectric cell's permittivity is that of one frozen domain. So a dopant or strain that makes it more polar can lower it here, and yet raise it at room temperature, by bringing the Curie point nearer. No such permittivity has a check against measurements. Of the checks against measurements that bear on such cells, r²SCAN+rVV10 passed 2 and missed 4, as the members' records say. It missed the check of changes with doping and alloying. A doped cell is one arrangement in one shape of cell, either of which can decide the sign of a change. Undoped SrTiO₃ is slightly ferroelectric here in r²SCAN+rVV10 and PBEsol, but not in the LDA, so a change that undoes this can raise its permittivity. The real crystal isn't polar even when cold, because of its ions' quantum motion, which is left out here."], "members": [{"member": "Hf", "note": "By formal charges, its ions' shifts give a polarisation in µC/cm² of 8.2 in r²SCAN+rVV10, 9.3 in PBEsol and 6 in the LDA. Its own record lists a doubt.", "r²SCAN+rVV10": 7.2, "PBEsol": 6.9, "LDA": 6.6}, {"member": "Zr", "note": "By formal charges, its ions' shifts give a polarisation in µC/cm² of 9.4 in r²SCAN+rVV10, 10.4 in PBEsol and 7.2 in the LDA. Its own record lists a doubt.", "r²SCAN+rVV10": 7.3, "PBEsol": 8.7, "LDA": 6.7}], "agreement": {"margin": 0.3, "all methods": {"on_each_member's_sign": {"agree": 2, "disagree": 0}, "on_each_pair's_order": {"agree": 0, "disagree": 0, "too_close_to_tell": 1}}, "PBEsol against r²SCAN+rVV10": {"on_each_member's_sign": {"agree": 2, "disagree": 0}, "on_each_pair's_order": {"agree": 0, "disagree": 0, "too_close_to_tell": 1}, "mean_difference": 0.55, "mean_absolute_difference_as_percent_of_the_mean_size": 11.7, "mean_absolute_difference_in_changes_between_members_as_percent_of_their_mean_size": null}, "LDA against r²SCAN+rVV10": {"on_each_member's_sign": {"agree": 2, "disagree": 0}, "on_each_pair's_order": {"agree": 0, "disagree": 0, "too_close_to_tell": 1}, "mean_difference": -0.6, "mean_absolute_difference_as_percent_of_the_mean_size": 8.3, "mean_absolute_difference_in_changes_between_members_as_percent_of_their_mean_size": null}}}, {"quantity": "the permittivity between fields of ±1 MV/cm normal to the film", "methods_and_checks": ["DFT in VASP at 0 K, in small ordered cells, from structures that the learned potential PET-MAD proposed. Each functional has its own relaxations. Of the checks against measurements that bear on such cells, r²SCAN+rVV10 passed none and missed 1, as the members' records say. A doped cell is one arrangement in one shape of cell, either of which can decide the sign of a change."], "members": [{"member": "Hf", "note": "The field switches it in every functional. Its own record lists a doubt.", "r²SCAN+rVV10": 202.0, "PBEsol": 216.0, "LDA": 184.0}, {"member": "Zr", "note": "The field switches it in r²SCAN+rVV10 and the LDA. Its own record lists a doubt.", "r²SCAN+rVV10": 218.0, "PBEsol": 75.1, "LDA": 198.0}], "agreement": {"margin": 5.5, "all methods": {"on_each_member's_sign": {"agree": 2, "disagree": 0}, "on_each_pair's_order": {"agree": 0, "disagree": 1}}, "PBEsol against r²SCAN+rVV10": {"on_each_member's_sign": {"agree": 2, "disagree": 0}, "on_each_pair's_order": {"agree": 0, "disagree": 1}, "mean_difference": -64.5, "mean_absolute_difference_as_percent_of_the_mean_size": 37.4, "mean_absolute_difference_in_changes_between_members_as_percent_of_their_mean_size": 980.6}, "LDA against r²SCAN+rVV10": {"on_each_member's_sign": {"agree": 2, "disagree": 0}, "on_each_pair's_order": {"agree": 1, "disagree": 0}, "mean_difference": -19.0, "mean_absolute_difference_as_percent_of_the_mean_size": 9.0, "mean_absolute_difference_in_changes_between_members_as_percent_of_their_mean_size": 12.5}}}, {"quantity": "the gap, in eV", "methods_and_checks": ["DFT in VASP at 0 K, in small ordered cells, from structures that the learned potential PET-MAD proposed. Each functional has its own relaxations, but for the hybrids and any G₀W₀, which are on the r²SCAN+rVV10 structures. Of the checks against measurements that bear on such cells, HSE06 passed 1 and missed none, as the members' records say. A doped cell is one arrangement in one shape of cell, either of which can decide the sign of a change."], "members": [{"member": "Hf", "note": "Its own record lists a doubt.", "r²SCAN+rVV10": 2.75, "PBEsol": 2.4, "LDA": 2.25, "HSE06": 3.9, "dielectric-dependent hybrid": 3.98}, {"member": "Zr", "note": "Its own record lists a doubt.", "r²SCAN+rVV10": 2.78, "PBEsol": 2.42, "LDA": 2.28, "HSE06": 3.93, "dielectric-dependent hybrid": 4.0}], "agreement": {"margin": 0.02, "all methods": {"on_each_member's_sign": {"agree": 2, "disagree": 0}, "on_each_pair's_order": {"agree": 0, "disagree": 0, "too_close_to_tell": 1}}, "PBEsol against r²SCAN+rVV10": {"on_each_member's_sign": {"agree": 2, "disagree": 0}, "on_each_pair's_order": {"agree": 0, "disagree": 0, "too_close_to_tell": 1}, "mean_difference": -0.355, "mean_absolute_difference_as_percent_of_the_mean_size": 12.8, "mean_absolute_difference_in_changes_between_members_as_percent_of_their_mean_size": 33.3}, "LDA against r²SCAN+rVV10": {"on_each_member's_sign": {"agree": 2, "disagree": 0}, "on_each_pair's_order": {"agree": 1, "disagree": 0}, "mean_difference": -0.5, "mean_absolute_difference_as_percent_of_the_mean_size": 18.1, "mean_absolute_difference_in_changes_between_members_as_percent_of_their_mean_size": 0.0}, "HSE06 against r²SCAN+rVV10": {"on_each_member's_sign": {"agree": 2, "disagree": 0}, "on_each_pair's_order": {"agree": 1, "disagree": 0}, "mean_difference": 1.15, "mean_absolute_difference_as_percent_of_the_mean_size": 41.6, "mean_absolute_difference_in_changes_between_members_as_percent_of_their_mean_size": 0.0}, "dielectric-dependent hybrid against r²SCAN+rVV10": {"on_each_member's_sign": {"agree": 2, "disagree": 0}, "on_each_pair's_order": {"agree": 0, "disagree": 0, "too_close_to_tell": 1}, "mean_difference": 1.23, "mean_absolute_difference_as_percent_of_the_mean_size": 44.3, "mean_absolute_difference_in_changes_between_members_as_percent_of_their_mean_size": 33.3}}}]}